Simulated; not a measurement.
{"formula": "Ra(OH)2·H2O", "space_group": "Pmc2_1", "property": "relaxed structure and formation energy", "method": {"name": "r²SCAN+rVV10", "program": "dft", "known_error": "On layered crystals in our tests, it missed measured formation enthalpies by 0.08 eV per atom and volumes by 1.9% on average."}, "notes": ["A learned potential took the relaxation's first steps, and DFT finished it. No distortion of lower symmetry was looked for, except any that an order of spins or orbitals brings, so the crystal may be unstable against one.", "The values with spin–orbit coupling rest on a further run, with no atom moved. All the others leave it out.", "The hull is built from a list of measured and predicted phases of these elements, in the same method. Most of those were relaxed by a learned potential and then loosely by DFT, which in a few left the potential's cell as it was.", "The formation energy leaves out zero-point energy, which matters with so much hydrogen.", "A label such as O1 counts that element's sites, in the structure's order.", "The formation energy is relative to bcc Ra, O₂ molecules and H₂ molecules.", "Nearly all the compounds of Ra from which the hull is built are copies of like elements' compounds, so a missing competing phase is likelier than usual.", "Radium has no stable isotope, so this crystal is radioactive.", "The gap in r²SCAN+rVV10 is typically 20 to 30% too narrow, by our tests.", "With spin–orbit coupling a gap in r²SCAN+rVV10 is usually too narrow, so it needn't be nearer the real one than the gap without."], "structure": {"cell": {"a": 4.039, "b": 6.372, "c": 6.823}, "sites": [["Ra", "2a", 0, 0.16, 0], ["O", "2a", 0, 0.2941, 0.405], ["O", "2b", 0.5, 0.0574, 0.7177], ["O", "2b", 0.5, 0.4867, 0.0441], ["H", "2b", 0.5, 0.1834, 0.6383], ["H", "2b", 0.5, 0.4925, 0.1857], ["H", "4c", 0.1966, 0.3695, 0.4612]], "relaxed_in": "r²SCAN+rVV10", "before_relaxation": {"source": "a guess, made by putting other elements into another crystal's structure, with its cell estimated from like compounds, by learned potentials and a fit to DFT's volumes", "space_group": "Pmc2_1", "cell": {"a": 4.057, "b": 6.271, "c": 6.991}, "sites": [["Ra", "2a", 0, 0.1561, 0], ["O", "2a", 0, 0.3147, 0.3902], ["O", "2b", 0.5, 0.0459, 0.7253], ["O", "2b", 0.5, 0.4773, 0.0463], ["H", "2b", 0.5, 0.1802, 0.6548], ["H", "2b", 0.5, 0.4751, 0.185], ["H", "4c", 0.197, 0.3773, 0.4568]]}}, "values": {"formation_energy_eV_per_atom": -1.615, "energy_above_hull_meV_per_atom": 0, "cohesive_energy_eV_per_atom": 4.06, "band_gap_eV": 4.33, "gap_is_direct": false, "least_direct_gap_eV": 4.56, "density_g_per_cm3": 5.26, "volume_Å3_per_atom": 10.98, "magnetic_order": "none", "formation_energy_with_spin_orbit_eV_per_atom": -1.614, "band_gap_with_spin_orbit_eV": 4.19, "least_direct_gap_with_spin_orbit_eV": 4.43, "dimensions_of_bonding": 2, "is_polar": true, "nearest_neighbours_Å": {"O–H": 0.97, "Ra–O": 2.86}, "neighbours": {"Ra": "9 O (8 at 2.86 to 2.96 and 1 at 3.54 Å) [1 more O at 4.15 Å]", "O1": "2 H at 1.00 Å (105° apart) and 3 Ra (1 at 2.89, 1 at 2.96 and 1 at 3.54 Å, the nearest two 85° apart)", "O2": "1 H at 0.97 Å and 4 Ra (2 at 2.86 and 2 at 2.87 Å)", "O3": "1 H at 0.97 Å and 2 Ra at 2.92 Å (Ra–O–Ra 88°)", "H1": "1 O at 0.97 Å, facing 1 O at 2.20 Å (O–H···O 163°)", "H2": "1 O at 0.97 Å, facing 1 O at 2.45 Å (O–H···O 179°)", "H3": "1 O at 1.00 Å, facing 1 O at 1.63 Å (O–H···O 174°)"}, "shortest_distances_of_other_pairs_Å": {"Ra–Ra": 3.97}, "lowest_mixture_of_other_formulas": [{"formula": "Ra(OH)2·3H2O", "space_group": "Pnma", "share_of_atoms": 0.583, "formation_energy_eV_per_atom": -1.397, "structure_is_by_analogy": true}, {"formula": "Ra(OH)2", "space_group": "P2_1/c", "share_of_atoms": 0.417, "formation_energy_eV_per_atom": -1.916, "structure_is_by_analogy": true}], "energy_above_that_mixture_meV_per_atom": -1}, "notes_on_the_results": {"notes": ["Through its 9 O, Ra shares faces with 4 Ra, and corners with 8 Ra.", "The strongest bonds, judged by their lengths, form layers, and the shortest contact between those is O–H at 1.63 Å. Between atoms other than H it is O–O at 2.63 Å.", "Another structure of this formula, one built by analogy with a form of BaO₃H₄, in space group P2_1/m, is level with the crystal, and has nearly the same volume.", "The relaxed crystal is itself among the listed phases, one built by analogy with a form of BaO₃H₄.", "No moments survive from a start with parallel spins.", "The band gap is indirect, from the zone-boundary point k = (0.5, 0.5, 0) to Γ. The least direct gap lies at Γ. Here k is in the reciprocal axes of the conventional cell."]}, "run_times": {"relaxation_and_ground_state": ["The learned potential PET-MAD, first guess at the structure, which DFT may not use (16 atoms): 15 s on 4 vCPUs (Intel Xeon).", "r²SCAN+rVV10 single point, 2 runs (16 atoms): 21 s (45 k-points) and 40 s (48 k-points, spin-polarised) on 4 vCPUs (Intel Xeon).", "r²SCAN+rVV10 relaxation (16 atoms, 48 k-points, 20 steps): 5.0 min on 4 vCPUs (Intel Xeon).", "r²SCAN+rVV10 relaxation (16 atoms, 224 k-points, 2 steps): 17 s on 16 vCPUs (Intel Xeon).", "r²SCAN+rVV10 single point with band energies (16 atoms, 54 k-points, bands at 94 k-points): 9 s on 16 vCPUs (Intel Xeon).", "r²SCAN+rVV10 single point with band energies, 2 runs (16 atoms, 54 k-points): 28 s (bands at 15 k-points) and 28 s (bands at 7 k-points) on 4 vCPUs (Intel Xeon).", "r²SCAN+rVV10+SOC single point with band energies, 2 runs (16 atoms, 45 k-points): 36 s (bands at 14 k-points) and 2.3 min (with a search for the band edges over many further k-points) on 16 vCPUs (Intel Xeon).", "Together these used 82 vCPU-minutes."]}}